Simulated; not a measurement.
{"formula": "Li3In(PO4)2", "space_group": "C2/m", "property": "Bader charges", "method": {"name": "r²SCAN, with Bader's analysis of the density", "program": "our DFT code", "known_error": "In our tests on over 100 crystals, our DFT code's and VASP's mean charges of an element differed by 0.01 e in the median, and by about 0.3 e at most, in perchlorates, where our DFT code's match a calculation with all the electrons."}, "notes": ["Sites are numbered by element in the order of the structure's list, and are given only where an element's atoms differ by 0.05 e or more.", "A Bader charge is not an oxidation state: in a salt it's usually smaller, and in an alloy it also counts how the atoms share the space.", "Our own script averages the atoms' charges, and gives any maximum of the density on a bond between two like atoms of a non-metal or metalloid to those atoms.", "The remaining notes are on the crystal's structure and ground state.", "The gap in r²SCAN is typically 20 to 30% too narrow, by our tests."], "structure": {"cell": {"a": 8.306, "b": 5.509, "c": 6.204, "beta": 90.44}, "sites": [["Li", "2a", 0, 0, 0], ["Li", "4i", 0.3322, 0, 0.2172], ["In", "2c", 0, 0, 0.5], ["P", "4i", 0.3527, 0, 0.7401], ["O", "4i", 0.2417, 0, 0.9306], ["O", "4i", 0.2571, 0, 0.5254], ["O", "8j", 0.0316, 0.2759, 0.254]], "relaxed_in": "r²SCAN", "starting_structure": "a calculated one, made by putting other elements into a structure from the Materials Project or the Crystallography Open Database and relaxing it with the learned potential PET-OMat"}, "values": {"mean_charges_e": {"Li": 0.91, "In": 2.09, "P": 3.86, "O": -1.57}, "charges_of_unlike_sites_e": {"O1": -1.61, "O2": -1.55, "O3": -1.56}, "mean_basin_volumes_Å3": {"Li": 3.2, "In": 11.2, "P": 2.8, "O": 14.4}}, "ground_state": {"method": "r²SCAN", "program": "our DFT code", "energy_above_hull_meV_per_atom": 19, "magnetic_order": "none"}, "run_times": {"this_property": ["Our DFT code, r²SCAN single point with Bader charges (14 atoms, 288 k-points): 42 s on 4 vCPUs (Intel Xeon)."]}}